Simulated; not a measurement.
{"formula": "AgCu2NbSe4", "space_group": "P-42m", "property": "point defect", "of": {"defect": "Sr on Ag's site"}, "method": {"name": "r²SCAN+rVV10 supercell at one k-point, searched from several starting structures in PBEsol, corrected for its size, and set against HSE06's band edges", "program": "VASP 6.6.1, with our DFT code for the band edges and the permittivity, and pydefect 0.10.1 for the correction"}, "notes": ["Charges from +1 to −1 were calculated, in a supercell of 48 atoms whose images lie 10.0 Å apart. There, at one mean-value k-point, away from Γ, VASP relaxed 14 defect structures with PBEsol, and then, with r²SCAN+rVV10, the best at each charge that the defect held. A relaxation stops, often at its first step in the second functional, once it is predicted to gain under 4 meV more in the first or 8 meV in the second, and that gain is counted. One that runs out of steps may have up to 50 meV left. The size correction (after Kumagai and Oba) uses a static permittivity of 6.4 to 7.2 by axis.", "The remaining notes are on the crystal's structure and ground state.", "r²SCAN+rVV10 puts Cu's and Ag's filled d levels too high, so such a compound's gap is typically 0.6 to 1.1 eV too narrow, and can close."], "caution": "Some of these results are doubtful; see the notes after them.", "values": {"host_band_gap_eV": 2.02, "stable_charges": [1, 0], "transition_levels": [{"charges": "+1/0", "above_valence_band_eV": 1.6, "below_conduction_band_eV": 0.42}], "formation_energy_with_fermi_level_at_valence_band_top_eV": {"+1": 1.13, "0": 2.73, "-1": 5.12}, "formation_energy_with_fermi_level_in_mid_gap_eV": 2.14, "growth_for_these_energies": {"favours_the_defect": "most", "chemical_potentials_from_elements_at_0_K_eV": {"Sr": -4.52, "Ag": -0.06}, "in_equilibrium_with": ["solid Ag₂Se from the Materials Project", "solid NbSe₂ from the Materials Project", "solid Cu₃NbSe₄ from the Materials Project", "solid SrSe from the Materials Project"]}, "unpaired_electrons": {"+1": 0, "0": 1}, "capture_of_a_carrier": {"charge_before": 0, "captures": "hole", "zero_phonon_line_eV": 1.6, "relaxation_energy_eV": 0.11, "mean_phonon_energy_meV": 22, "huang_rhys_factor": 5.1, "classical_barrier_to_nonradiative_capture_eV": 4.88, "emission_peak_if_radiative_eV": 1.48, "emission_width_at_300_K_eV": 0.19}}, "structure": {"cell": {"a": 5.649, "c": 6.034}, "sites": [["Ag", "1a", 0, 0, 0], ["Cu", "2f", 0.5, 0, 0.5], ["Nb", "1c", 0, 0, 0.5], ["Se", "4n", 0.2566, 0.2566, 0.274]], "relaxed_in": "r²SCAN+rVV10", "starting_structure": "a calculated one, made by putting other elements into a structure from the Materials Project or the Crystallography Open Database and relaxing it with the learned potential PET-OMat"}, "ground_state": {"method": "r²SCAN+rVV10", "program": "our DFT code", "energy_above_hull_meV_per_atom": 0, "magnetic_order": "none"}, "notes_on_the_results": {"notes": ["Aligned by the mean electrostatic potential, HSE06's valence-band top lies 0.42 eV below r²SCAN+rVV10's, and its conduction-band bottom 0.21 eV above r²SCAN+rVV10's, whose gap is 1.40 eV with the supercell's settings. Unless it is said below, a deep level stays put while those edges move, so its depth changes by that edge's shift.", "No negative state was found to be stable in the gap (though the crossing (0/−1) lies only 0.37 eV inside the conduction band).", "At a charge of +1, it has 5 Se at 2.82 to 3.11 Å, 2 Cu at 3.36 Å and 1 Nb at 3.37 Å, where Ag had 4 Se at 2.63 Å and 2 Nb at 3.02 Å (of which 1 Nb is now 4.08 Å away and 1 Se is now 4.06 Å away), and lies 2.0 Å off the site, and one Se atom has moved 0.7 Å away from the defect's site. At a charge of 0, with one unpaired electron and 55% of the atoms' spin on one Nb, it has 5 Se at 2.83 to 3.17 Å, 1 Nb at 3.29 Å and 2 Cu at 3.36 Å, where Ag had 4 Se at 2.63 Å and 2 Nb at 3.02 Å (of which 1 Nb is now 4.05 Å away and 1 Se is now 4.01 Å away), and lies 1.9 Å off the site, and one Se atom has moved 0.7 Å away from the defect's site.", "At a charge of 0 the defect can capture a hole from the valence-band top, which frees 1.60 eV. The atoms then move, by 1.9 amu^½ Å in mass-weighted distance, and give 0.11 eV to phonons, so the emission peaks at 1.48 eV. By the forces that set off that motion, the phonons' mean energy is 22 meV, and so the Huang–Rhys factor is 5.1. That makes the band 0.12 eV wide at half its height in the cold, and 0.19 eV at 300 K. The two states' parabolas cross 4.9 eV up, which is the classical barrier to capture without light. Any error in HSE06's gap passes into these energies. Stiff modes rule the phonons' mean energy, so the Huang–Rhys factor is a lower bound. In our tests in GaN, this method's emission peaks were 0.15 to 0.9 eV too low.", "At a charge of +1 it has moved so far that it is really an interstitial beside a vacancy. Only the nearest neighbours are listed, so longer bonds may be left out."], "on_the_method": {"known_error": "Twenty donors' levels were 0.15 eV from measured ones on average, but the seven deeper than 0.1 eV were 0.4 off and the worst 1.4; formation energies were 0.5 eV off for Schottky and Frenkel pairs, nearly all in halides, and a like calculation of neutral oxygen vacancies was 0.8 eV off."}}, "run_times": {"this_property": ["Our DFT code, r²SCAN single point, 2 runs (8 atoms): 7 s (48 k-points) and 19 s (192 k-points) on 4 vCPUs (AMD EPYC).", "Our DFT code, r²SCAN single point with band energies, 2 runs (8 atoms, 48 k-points): 14 s (bands at 20 k-points) and 38 s (bands at 41 k-points) on 4 vCPUs.", "Our DFT code, HSE06 single point with band energies (8 atoms, 5×5×5 k-mesh, bands at 7 k-points): 2.3 min on 16 vCPUs (Intel Xeon).", "Our DFT code, r²SCAN single point with band energies (8 atoms, 5×5×5 k-mesh, bands at 4 k-points): 8 s on 4 vCPUs (AMD EPYC).", "Our DFT code, r²SCAN DFPT Γ-point phonons, permittivity and Born charges with their ground state (8 atoms, 5×5×5 k-mesh, further k-points of its own for the field's response): 36 s on 16 vCPUs (Intel Xeon).", "pydefect, finite-size charge corrections, 17 runs: 2 to 4 s each on 4 vCPUs (AMD EPYC), summing to 40 s.", "Its runs, timed or not, include those on the perfect crystal, and any on an element, but not those behind its hull of competing phases."]}}